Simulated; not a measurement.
{"formula": "BaIn6Sn2", "space_group": "P4/mmm", "property": "plasma frequency and Fermi velocity", "method": {"name": "r²SCAN", "program": "The DFT code and BoltzTraP2 26.3.1", "known_error": "In our tests on 28 metals, its plasma frequencies missed the measured ones by 13% in the median and were mostly too high, most of all in the magnets Fe and FeSn, at 1.7 and 2.6 times the measured."}, "notes": ["BoltzTraP2 interpolated the bands from 1260 irreducible k-points. The sums over the Fermi surface are at 300 K, without spin–orbit coupling. The plasma frequency is Drude's, unscreened. All electrons are taken to have one mean free path λ, which isn't calculated. Correlations that make electrons heavier are left out.", "The remaining notes are on the crystal's structure and ground state.", "r²SCAN puts grey tin, the reference for Sn, about 0.1 eV per atom too far below white tin, the metal (against the real difference in Mehl et al., arXiv:2010.07168). So a metal's formation energy can be about 0.1 eV too high for each Sn atom, as our fit to measured intermetallics also finds, with a wide scatter. That changes its energy above the hull only where elemental Sn is a competing phase."], "values": {"plasma_frequency_eV": 4.82, "rms_fermi_velocity_1e5_m_per_s": 7.45, "resistivity_times_mean_free_path_1e-16_ohm_m2": 16.9, "lowest_plasma_frequency_eV": 4.5, "highest_plasma_frequency_eV": 4.98, "resistivity_times_mean_free_path_along_best_axis_1e-16_ohm_m2": 15.9, "resistivity_times_mean_free_path_along_worst_axis_1e-16_ohm_m2": 19.3}, "structure": {"cell": {"a": 4.781, "c": 11.642}, "sites": [["Ba", "1a", 0, 0, 0], ["In", "1b", 0, 0, 0.5], ["In", "1d", 0.5, 0.5, 0.5], ["In", "4i", 0, 0.5, 0.296], ["Sn", "2h", 0.5, 0.5, 0.1277]], "relaxed_in": "r²SCAN", "starting_structure": "a calculated one from the Alexandria database"}, "ground_state": {"method": "r²SCAN", "program": "dft", "energy_above_hull_meV_per_atom": 93, "magnetic_order": "none"}, "notes_on_the_results": {"notes": ["The plasma frequency is 4.98 eV in the ab plane and 4.50 along c, with a root mean square of 4.82. On their own k-mesh, these sums have 0.47 states per eV and atom at the Fermi level.", "The resistivity times λ is 15.9 × 10⁻¹⁶ Ω m² in the ab plane and 19.3 along c, with a harmonic mean of 16.9."]}, "run_times": {"this_property": ["r²SCAN single point with band energies (9 atoms, 192 k-points, bands at 40 k-points): 18 s on 4 vCPUs (AMD EPYC).", "r²SCAN single point with band energies, 8 runs (9 atoms, 192 k-points): from 8 s (bands at 90 k-points) to 30 s (bands at 1,260 k-points) on 16 vCPUs (AMD EPYC), summing to 2.2 min.", "BoltzTraP2, band interpolation and Boltzmann transport, 5 runs (9 atoms, 5 bands): from 9 s (40 irreducible k-points) to 31 s (1,260 irreducible k-points) on 4 vCPUs (AMD EPYC), summing to 70 s.", "Together these used 42 vCPU-minutes."]}}